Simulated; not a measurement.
{"formula": "Cu2Si", "space_group": "Immm", "property": "plasma frequency and Fermi velocity", "method": {"name": "r²SCAN", "program": "The DFT code and BoltzTraP2 26.3.1", "known_error": "In our tests on 28 metals, its plasma frequencies missed the measured ones by 13% in the median and were mostly too high, most of all in the magnets Fe and FeSn, at 1.7 and 2.6 times the measured."}, "notes": ["BoltzTraP2 interpolated the bands from 6581 irreducible k-points. The sums over the Fermi surface are at 300 K, without spin–orbit coupling. The plasma frequency is Drude's, unscreened. All electrons are taken to have one mean free path λ, which isn't calculated. Correlations that make electrons heavier are left out."], "structure": {"cell": {"a": 2.734, "b": 3.537, "c": 7.402}, "sites": [["Cu", "4i", 0, 0, 0.3329], ["Si", "2a", 0, 0, 0]], "relaxed_in": "r²SCAN", "starting_structure": "a calculated one from the Alexandria database"}, "values": {"plasma_frequency_eV": 7.33, "rms_fermi_velocity_1e5_m_per_s": 9.75, "resistivity_times_mean_free_path_1e-16_ohm_m2": 9.25, "lowest_plasma_frequency_eV": 5.67, "highest_plasma_frequency_eV": 8.33, "resistivity_times_mean_free_path_along_best_axis_1e-16_ohm_m2": 7.16, "resistivity_times_mean_free_path_along_worst_axis_1e-16_ohm_m2": 14.5}, "ground_state": {"method": "r²SCAN", "program": "dft", "energy_above_hull_meV_per_atom": 101, "magnetic_order": "none"}, "notes_on_the_results": {"notes": ["The plasma frequency is 8.33 eV along a, 7.73 along b and 5.67 along c, with a root mean square of 7.33. On their own k-mesh, these sums have 0.26 states per eV and atom at the Fermi level.", "The resistivity times λ is 7.16 × 10⁻¹⁶ Ω m² along a, 8.66 along b and 14.5 along c, with a harmonic mean of 9.25."]}, "run_times": {"this_property": ["r²SCAN single point with band energies, 5 runs (3 atoms, 1,176 k-points): from 9 s (bands at 320 k-points) to 19 s (bands at 903 k-points) on 4 vCPUs (AMD EPYC), summing to 63 s.", "r²SCAN single point with band energies, 4 runs (3 atoms, 1,176 k-points): from 8 s (bands at 2,349 k-points) to 11 s (bands at 2,194 k-points) on 16 vCPUs (AMD EPYC), summing to 37 s.", "BoltzTraP2, band interpolation and Boltzmann transport, 3 runs (3 atoms, 4 bands): from 12 s (359 irreducible k-points) to 47 s (2,349 irreducible k-points) on 4 vCPUs (AMD EPYC), summing to 72 s.", "BoltzTraP2, band interpolation and Boltzmann transport (3 atoms, 4 bands, 6,581 irreducible k-points): 2.2 min on 32 vCPUs (AMD EPYC).", "Together these used 90 vCPU-minutes."]}}